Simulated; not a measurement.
{"formula": "SrRuPdGe2", "space_group": "I-4m2", "property": "plasma frequency and Fermi velocity", "method": {"name": "r²SCAN", "program": "The DFT code and BoltzTraP2 26.3.1", "known_error": "In our tests on 28 metals, its plasma frequencies missed the measured ones by 13% in the median and were mostly too high, most of all in the magnets Fe and FeSn, at 1.7 and 2.6 times the measured."}, "notes": ["BoltzTraP2 interpolated the bands from 187 irreducible k-points. The sums over the Fermi surface are at 300 K, without spin–orbit coupling. The plasma frequency is Drude's, unscreened. All electrons are taken to have one mean free path λ, which isn't calculated. Correlations that make electrons heavier are left out."], "values": {"plasma_frequency_eV": 3.88, "rms_fermi_velocity_1e5_m_per_s": 6.19, "resistivity_times_mean_free_path_1e-16_ohm_m2": 20.8, "lowest_plasma_frequency_eV": 3.52, "highest_plasma_frequency_eV": 4.5, "resistivity_times_mean_free_path_along_best_axis_1e-16_ohm_m2": 17.4, "resistivity_times_mean_free_path_along_worst_axis_1e-16_ohm_m2": 23.0}, "structure": {"cell": {"a": 4.205, "c": 10.963}, "sites": [["Sr", "2a", 0, 0, 0], ["Ru", "2c", 0, 0.5, 0.25], ["Pd", "2d", 0, 0.5, 0.75], ["Ge", "4e", 0, 0, 0.3684]], "relaxed_in": "r²SCAN", "starting_structure": "a calculated one from the Alexandria database"}, "ground_state": {"method": "r²SCAN", "program": "dft", "energy_above_hull_meV_per_atom": 0, "magnetic_order": "none"}, "notes_on_the_results": {"notes": ["The plasma frequency is 3.52 eV in the ab plane and 4.50 along c, with a root mean square of 3.88. On their own k-mesh, these sums have 0.29 states per eV and atom at the Fermi level.", "The resistivity times λ is 23.0 × 10⁻¹⁶ Ω m² in the ab plane and 17.4 along c, with a harmonic mean of 20.8."]}, "run_times": {"this_property": ["r²SCAN single point with band energies, 3 runs (5 atoms, 512 k-points): from 17 s (bands at 89 k-points) to 28 s (bands at 320 k-points) on 4 vCPUs (AMD EPYC), summing to 68 s.", "BoltzTraP2, band interpolation and Boltzmann transport, 2 runs (5 atoms, 5 bands): 5 s (89 irreducible k-points) and 5 s (187 irreducible k-points) on 4 vCPUs (AMD EPYC).", "Together these used 5.2 vCPU-minutes."]}}